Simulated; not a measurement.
{"formula": "WC", "space_group": "P-6m2", "property": "the elastic constants, and the bulk, shear and Young's moduli", "method": {"name": "small strains, starting from the crystal as relaxed in revPBE", "program": "our DFT code", "run_in": "revPBE", "as_run": ["Our DFT code strained the relaxed crystal, in revPBE."], "in_general": "The cell is strained slightly along each independent direction, its atoms are relaxed, and the elastic constants are read from the stresses, in the ground state's own method and magnetic order. The moduli are Hill's means for a dense polycrystal at 0 K. They say how a perfect crystal gives at first, and nothing of when it yields or breaks. Our DFT code, VASP or ABINIT gives the forces and stresses, and our own scripts fit the constants to them. Outside our DFT code they also relax the atoms, and they correct VASP's stress for its cutoff."}, "notes": ["Our DFT code strained the relaxed crystal, in revPBE."], "structure": {"cell": {"a": 2.93, "c": 2.854}, "sites": [["W", "1a", 0, 0, 0], ["C", "1d", "1/3", "2/3", 0.5]], "relaxed_in": "revPBE", "starting_structure": "a measured one from the Crystallography Open Database"}, "values": {"bulk_modulus_in_GPa": 377, "shear_modulus_in_GPa": 276, "Young's_modulus_in_GPa": 666}, "notes_on_the_results": {"notes": ["Elastic constants in GPa (atoms relaxed under strains of about 2%, x along a and y in the plane of a and b): C₁₁ = 686, C₁₂ = 224, C₁₃ = 166, C₃₃ = 927, C₄₄ = 294.", "A polycrystal, by Hill's mean: bulk modulus 377 GPa, shear modulus 276 GPa, Young's modulus 666 GPa, Poisson's ratio 0.21."]}, "run_times": {"this_calculation": ["Our DFT code, revPBE relaxation in a fixed cell for the elastic constants, 2 runs (2 atoms, 22,736 k-points, 1 step): 17 to 25 s each on 4 vCPUs (Intel Xeon).", "Our DFT code, revPBE relaxation in a fixed cell for the elastic constants, 2 runs (2 atoms, 22,736 k-points, 3 steps): 56 to 57 s each on 16 vCPUs (Intel Xeon).", "Together these used 33 vCPU-minutes."]}}